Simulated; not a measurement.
{"formula": "CuPuCl6", "space_group": "C2/m", "property": "magnetic ground state among collinear orders", "method": {"name": "r²SCAN+U+rVV10 (U = 3 eV on Cu)", "program": "dft", "known_error": "It can choose the wrong order, or give one to a crystal that really has none, and on three antiferromagnets of divalent Cu in our tests, r²SCAN with a U made the strongest coupling 1.3 to 1.9 times the measured one."}, "notes": ["The moments are spins alone, and a site's is that within a sphere whose radius is about 0.4 of its atom's shortest bond.", "A label such as Cl1 counts that element's sites, in the structure's order.", "The values with spin–orbit coupling rest on a further run, with no atom moved and the spins started along c. All the others leave it out. A small change in an actinide's spin doesn't show that the coupling matters little.", "A partly filled 5f shell has several states in r²SCAN, and a calculation can end in one that is up to 0.1 eV per atom above the lowest, with another gap and another ranking of the magnetic orders.", "The moments on plutonium are the spins alone, without the orbital moment, which opposes the spin and is usually as large or larger. The real moments on plutonium, and their order, may be quite different, or they may vanish.", "r²SCAN puts the filled 5f levels of plutonium too high and the empty ones too low, so the real gap may be much wider than r²SCAN's, as it was by 1.5 to 2 eV in our tests of three dioxides.", "With spin–orbit coupling a gap in r²SCAN+U+rVV10 is usually too narrow, so it needn't be nearer the real one than the gap without."], "caution": "Some of these results are doubtful; see the notes after them.", "structure": {"cell": {"a": 6.473, "b": 10.535, "c": 6.431, "beta": 110.58}, "sites": [["Cu", "2a", 0, 0, 0], ["Pu", "2d", 0, 0.5, 0.5], ["Cl", "4i", 0.2661, 0, 0.7429], ["Cl", "8j", 0.2139, 0.1572, 0.2246]], "relaxed_in": "r²SCAN+U+rVV10 (U = 3 eV on Cu)", "starting_structure": "a calculated one from the Alexandria database"}, "values": {"magnetic_order": "ferrimagnetic", "kind_of_order_is_decided_in_this_method": true, "net_moment_μB_per_formula_unit": 3.0, "magnetisation_T": 0.17, "site_moments_μB": {"Cu": -0.59, "Pu": 3.88, "Cl1": -0.06, "Cl2": -0.11}, "with_spin_orbit": {"sizes_of_spin_moments_μB": {"Cu": 0.58, "Pu": 3.69}, "net_spin_moment_μB_per_formula_unit": 2.86}, "without_it_on_the_same_k_points": {"sizes_of_spin_moments_μB": {"Cu": 0.59, "Pu": 3.88}, "net_spin_moment_μB_per_formula_unit": 3.0}, "list_of_orders": [{"order": "the ground state's order (spins opposed in all of the Cu–Pu pairs at 3.68 Å, all at 5.31 Å, all at 6.17 Å and none of the Cu–Cu pairs at 6.18 Å)", "energy_meV_per_magnetic_atom": -14.8}, {"order": "spins opposed in all of the Cu–Pu pairs at 3.68 Å, all at 5.31 Å, none at 6.17 Å and all of the Cu–Cu pairs at 6.18 Å", "energy_meV_per_magnetic_atom": -13.6}, {"order": "spins opposed in all of the Cu–Pu pairs at 3.68 Å, none at 5.31 Å, half at 6.17 Å and half of the Cu–Cu pairs at 6.18 Å", "energy_meV_per_magnetic_atom": -11.3}, {"order": "parallel spins", "energy_meV_per_magnetic_atom": 0}]}, "ground_state": {"method": "r²SCAN+U+rVV10", "program": "dft", "energy_above_hull_meV_per_atom": 52}, "notes_on_the_results": {"notes": ["By their coarse meshes of k-points, the list's energies can be several meV off.", "Spins are opposed in all of the Cu–Pu pairs at 3.67 Å and in all at 5.30 Å. The pairs that Cl bridges at over 140° are Cu–Cl–Pu at 5.30 Å (179°), all opposed.", "This is the lowest state found from 14 collinear starts. The list's distances and energies, per Cu or Pu atom, are from rougher runs with fewer k-points, on the structure relaxed from parallel spins. With the two compared states relaxed and with the full k-points, this state lies 14.8 meV per Cu or Pu atom below parallel spins. The list leaves out further states, from −7.8 up.", "The electrons with a U may settle in several states, and this is the lowest that a search found in this cell."]}}